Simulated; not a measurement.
{"formula": "CdZn3Te4", "space_group": "P-43m", "property": "point defect", "of": {"defect": "interstitial H"}, "method": {"name": "HSE06 supercell at one k-point, with the atoms held where r²SCAN+rVV10 left them after a search in PBEsol, and corrected for its size", "program": "VASP 6.6.1, with our DFT code for the band gap and the permittivities, and pydefect 0.10.1 for the correction", "known_error": "Hydrogen's levels were 0.09 eV from measured ones on average in eight semiconductors."}, "notes": ["Charges from +1 to −1 were calculated, in a supercell of 48 atoms whose images lie 10.7 Å apart. There, at one mean-value k-point, away from Γ, VASP relaxed ten defect structures with PBEsol, and then, with r²SCAN+rVV10, the best at each charge that the defect held. A relaxation stops, often at its first step in the second functional, once it is predicted to gain under 4 meV more in the first or 8 meV in the second, and that gain is counted. One that runs out of steps may have up to 50 meV left. The size correction (after Kumagai and Oba) uses a static permittivity of 10.5.", "Only its likeliest places were calculated, so a lower one may have been missed. Only the nearest neighbours are listed, so longer bonds may be left out.", "The remaining notes are on the crystal's structure and ground state.", "The gap in r²SCAN+rVV10 is typically 20 to 30% too narrow, by our tests.", "With spin–orbit coupling a gap in r²SCAN+rVV10 is usually too narrow, so it needn't be nearer the real one than the gap without."], "values": {"host_band_gap_eV": 2.04, "stable_charges": [1, -1], "transition_levels": [{"charges": "+1/-1", "above_valence_band_eV": 1.16, "below_conduction_band_eV": 0.88}]}, "structure": {"cell": {"a": 6.192}, "sites": [["Cd", "1a", 0, 0, 0], ["Zn", "3c", 0, 0.5, 0.5], ["Te", "4e", 0.2598, 0.2598, 0.2598]], "relaxed_in": "r²SCAN+rVV10", "starting_structure": "an ordered model of a disordered alloy, made by putting other elements into a structure from the Materials Project or the Crystallography Open Database and relaxing it with the learned potential PET-OMat"}, "ground_state": {"method": "r²SCAN+rVV10", "program": "our DFT code", "energy_above_hull_meV_per_atom": 11, "magnetic_order": "none"}, "notes_on_the_results": {"notes": ["VASP then ran HSE06 on four of the defect's structures and on the perfect cell, with the atoms held. Those are the states that were stable in r²SCAN or might become so, and the hybrid hasn't tested any other charge. The valence-band top is the perfect cell's highest level, moved by r²SCAN's step from its k-point to the true top, and the gap of 2.0 eV is HSE06's by our DFT code. These values leave out spin–orbit coupling, which narrows the ground state's gap by 0.27 eV.", "As the Fermi level rises through the gap, the defect's charge goes from +1 to −1. (+1/−1) lies 1.16 eV above the valence-band top and 0.88 eV below the conduction-band bottom. It takes more than one electron at once (negative U), and there the charge 0 lies 0.47 eV higher.", "Counting from the valence-band top, the study from r²SCAN+rVV10's energies, in the same gap, has (+1/−1) at 1.02 eV.", "At a charge of +1, it has 1 Te at 1.70 Å and 1 Zn at 2.01 Å. At a charge of −1, it has 2 Zn at 1.62 to 1.87 Å, and one Zn atom has moved 1.1 Å towards it."]}, "run_times": {"this_property": ["Our DFT code, r²SCAN single point, 2 runs (8 atoms): 6 s (54 k-points) and 10 s (256 k-points) on 4 vCPUs (AMD EPYC).", "Our DFT code, r²SCAN single point with band energies, 3 runs (8 atoms): from 6 s (5×5×5 k-mesh, bands at 4 k-points) to 10 s (54 k-points, bands at 19 k-points) on 4 vCPUs (AMD EPYC), summing to 25 s.", "Our DFT code, HSE06 single point with band energies (8 atoms, 54 k-points, bands at 1 k-point): 18 s on 16 vCPUs (AMD EPYC).", "Our DFT code, r²SCAN DFPT Γ-point phonons, permittivity and Born charges with their ground state (8 atoms, 54 k-points, 6×6×6 k-mesh for the density and further k-points of its own for the field's response): 75 s on 4 vCPUs (AMD EPYC).", "pydefect, finite-size charge corrections, 16 runs: 1 to 3 s each on 4 vCPUs (AMD EPYC), summing to 34 s.", "Its runs, timed or not, include those on the perfect crystal, and the semilocal search for the defect's structures."]}}